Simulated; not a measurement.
{"step": "SiH* → H* + Si*", "face": "C49-TiSi₂(021)", "about": "Part of a network of reactions for the thermal atomic layer deposition of TiSi2 on itself. The slab was cut from the crystal at rev-vdW-DF2's lattice (a = 3.537, b = 13.585, c = 3.572 Å), and is 8.6 Å thick, with its lowest 56% of atoms held and Si outermost. In rev-vdW-DF2 it had the lowest surface energy, by only 0.1%, of 34 endings of 9 low-index faces that aren't polar, each in its smallest cell, at chemical potentials midway between those of the film's equilibria with its two neighbouring solids. In rev-vdW-DF2's tests of this slab with Cl, CO and an adatom, a finer k-mesh than the energies' moved an energy of adsorption by up to 0.010 eV (0.7%), a wider cell (where the site was the same) by 0.01 eV (0.8%), and more held layers by 0.04 eV (3.3%), where the percentages are of those energies' mean size. By rev-vdW-DF2's static energies this ending would take up more Si even at the film's Si-poor limit, so a lone fragment here binds to a face that would probably be partly covered. The solid TiSi2 of a cycle's reactions is the usual form, against which this one's static energy is -0.015 eV an atom in rev-vdW-DF2. The film is taken to be this form of the crystal, though it may grow in another, or be amorphous.", "method": "Plane-wave PAW DFT in our DFT code. rev-vdW-DF2 made the structures and vibrations, from starts that learned potentials proposed, and r²SCAN+rVV10, optB88-vdW and RPBE are single points on those structures. optB88-vdW is close kin to rev-vdW-DF2, so their agreement shows little, and RPBE has no dispersion, so it binds large fragments too weakly. A star marks what is adsorbed. Each fragment is alone in its cell on a clean face, where a film that grows is crowded and rough. Energies are electronic, with no zero-point energy unless they say so. The slab is Ti30Si60, with its lowest 50 atoms held, in a cell of 1.36 nm² by 25 Å, with a dipole correction. Its k-mesh is 2×2 shifted for structures and 3×3 for energies, which are extrapolated from a Gaussian smearing of 0.2 eV. Each energy had a search for lower electronic states. rev-vdW-DF2's also tested for a magnet, and the other methods have spin only where it found one. Wavenumbers are with the slab held still, so by the reduced mass the stretch of a bond to one of its atoms is too low, by up to about half where that atom is much the lighter. Reactants and products are each at their lowest found, and apart, from runs that aren't among those timed here. Atoms count as bonded within 1.22 times the sum of their covalent radii plus 0.1 Å, and hollows of different stacking aren't told apart.", "search": "The learned potential PET-MAD began 18 scans and 40 guesses with the bonds half made, and refined the lowest, which it also tried at 24 other places. Another learned potential climbed from 32 copies of the lowest tops. DFT tried 3 of the lowest paths, and a lower one may exist. Moves between sites and conformers are taken to be faster than the step. One calculator jumped between all these structures, which is the likely cause of any warning on its trajectory's energy.", "known_errors": ["Against 15 barriers of small molecules on Ru, Rh, Ir and NiAl, derived from measurements (three are those of functionals that match molecular beams, one of them RPBE), the mean absolute error was 0.41 eV (46% of the mean size) in rev-vdW-DF2, 0.50 (55%) in r²SCAN+rVV10, 0.35 (39%) in optB88-vdW and 0.16 (18%) in RPBE. On average rev-vdW-DF2 put the 7 from the gas 0.56 eV (77%) too low, the 5 splittings on the surface 0.29 eV (31%) too low and the 3 recombinations 0.28 eV (22%) too high. In rev-vdW-DF2, 29 differences between them of over 0.2 eV (0.87 on average) were 58% off, and 86% had the right sign. So rev-vdW-DF2 missed our pass mark (0.2 eV and 25%, with differences under 50% off and 85% right in sign). RPBE met it. Trends between faces are barely tested. No measured case had a halogen, a precursor or a large ligand, or was on Mo or a silicide.", "A random 162 steps were searched again on PET-MAD alone, about three times as hard and from another seed. In rev-vdW-DF2 its top was over 0.1 eV lower (about 14% of a typical barrier) in 24, and that much higher in 11. Only 10 of the lower ones were converged saddles that lead to the products, and those were at most 0.5 eV lower.", "As a test of the program alone, VASP made r²SCAN+rVV10 single points on the same structures for 1099 steps of smaller fragments without spin. Its barriers differed from our DFT code's by a mean 0.004 eV (0.6% of their mean size), and by at most 0.03."], "outcome": "The top is a saddle that was converged on DFT's forces, with a negative curvature along its mode. DFT relaxations from its two sides gave the structures before and after it. Those could stop at 0.05 eV/Å, so either may be a shelf and no true minimum.", "top_above_the_reactants_eV": {"rev-vdW-DF2": 0.42, "r²SCAN+rVV10": 0.46, "optB88-vdW": 0.39, "RPBE": 0.49, "range": "0.10 eV, 23% of their mean size (0.07 eV without RPBE)"}, "reaction_energy_eV": {"rev-vdW-DF2": 0.02, "r²SCAN+rVV10": -0.03, "optB88-vdW": -0.03, "RPBE": 0.08, "range": "0.11 eV, of values near zero (0.05 eV without RPBE)", "signs": "too near zero to tell"}, "rates": {"about": "By transition-state theory, at kT/h over the highest in free energy of the top and the two sides, with no tunnelling, diffusion or count of equivalent paths. Where two fragments meet, a constant is per site, and is to be multiplied by both coverages. The adsorbate's atoms vibrate harmonically on a rigid slab, with imaginary modes and those under 50 cm⁻¹ raised to that, which understates the entropy of what is loosely bound.", "°C": [200, 300, 400], "forward": {"rev-vdW-DF2_zero_point_change_to_the_top_eV": -0.07, "rev-vdW-DF2_prefactor_over_the_top_at_300_°C_per_s": "4.2e+12", "log10_rate_constant_per_s": {"rev-vdW-DF2": [8.8, 9.5, 10.0], "r²SCAN+rVV10": [8.4, 9.2, 9.7], "optB88-vdW": [9.2, 9.8, 10.2], "RPBE": [8.1, 8.9, 9.5], "range": [1.1, 0.9, 0.7], "range_without_RPBE": [0.8, 0.6, 0.5]}}, "backward": {"rev-vdW-DF2_zero_point_change_to_the_top_eV": -0.05, "rev-vdW-DF2_prefactor_over_the_top_at_300_°C_per_s": "2.1e+12", "log10_rate_constant_per_s": {"rev-vdW-DF2": [8.5, 9.2, 9.7], "r²SCAN+rVV10": [7.6, 8.4, 9.0], "optB88-vdW": [8.3, 9.0, 9.5], "RPBE": [8.5, 9.2, 9.7], "range": [0.9, 0.8, 0.7], "range_without_RPBE": [0.9, 0.8, 0.7]}}}, "in_rev-vdW-DF2": {"apart": {"SiH*": "Si to 4 Si and 2 Ti", "H*": "H to 1 Si", "Si*": "Si to 2 Si and 2 Ti"}, "along_the_path": {"before": {"eV_against_the_top_on_the_structures_mesh": -0.15, "parting_Si1–H2_Å": 1.64, "bonded": "Si to 2 Si and 1 Ti; H to 1 Ti"}, "top": {"eV_against_the_top_on_the_structures_mesh": 0.0, "parting_Si1–H2_Å": 2.14, "bonded": "Si to 2 Si and 1 Ti; H to 1 Si and 1 Ti"}, "after": {"eV_against_the_top_on_the_structures_mesh": -0.01, "parting_Si1–H2_Å": 2.61, "bonded": "Si to 2 Si and 2 Ti; H to 1 Si and 1 Ti"}}, "at_the_top": {"bonds_to_the_slab_Å": {"Si1–Si(s)": [2.29, 2.35], "Si1–Ti(s)": [2.82], "H2–Si(s)": [1.77], "H2–Ti(s)": [1.89]}, "bader_charge_e": -0.37, "bader_charges_e": {"Si1": 0.1, "H2": -0.47}, "work_function_eV": {"clean": 4.95, "with_it": 4.95}, "d_band_centre_of_the_bonded_atoms_when_clean_eV": 1.01, "largest_move_of_a_slab_atom_Å": 0.17, "wavenumbers_cm-1": "139i 230 276 345 696 1171", "structure_Å": "Si1 0.00 0.00 1.19; H2 -1.89 0.79 0.55; Ti(s) -1.28 0.70 -1.23; Si(s) 1.41 1.00 -0.32; Si(s) -1.01 -1.81 0.09; Si(s) -3.56 0.58 0.03"}}, "run_times": ["a search for a fragment's poses with the learned potential PET-MAD (92 atoms): 100 s on 16 vCPUs (Intel Xeon).", "a search for a step's saddles with the learned potential PET-MAD (92 atoms): 353 s on 16 vCPUs (AMD EPYC).", "rev-vdW-DF2 search for a saddle and its ends in our DFT code, with the learned potential PET-MAD choosing the steps, 2 runs (92 atoms): 223 to 608 s each on 16 vCPUs (AMD EPYC, Intel Xeon).", "rev-vdW-DF2 relaxation of a slab in our DFT code (90 atoms): 52 s on 16 vCPUs (Intel Xeon).", "rev-vdW-DF2 single point on a slab in our DFT code, with a search for lower electronic states, 3 runs (90 to 92 atoms): 31 to 330 s each on 16 vCPUs (AMD EPYC, Intel Xeon).", "r²SCAN+rVV10 single point on a slab in our DFT code, with a search for lower electronic states, 2 runs (90 to 92 atoms): 119 to 122 s each on 16 vCPUs (AMD EPYC).", "optB88-vdW single point on a slab in our DFT code, with a search for lower electronic states, 2 runs (90 to 92 atoms): 33 to 73 s each on 16 vCPUs (AMD EPYC, Intel Xeon).", "RPBE single point on a slab in our DFT code, with a search for lower electronic states, 2 runs (90 to 92 atoms): 44 to 52 s each on 16 vCPUs (AMD EPYC, Intel Xeon).", "searches for saddles and their ends with a learned potential, and not DFT (92 atoms): 20 s on one shared H100.", "rev-vdW-DF2 force constants of an adsorbate by finite differences in our DFT code (92 atoms): 156 s on 16 vCPUs (AMD EPYC)."]}